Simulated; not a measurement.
{"formula": "LaTe3", "space_group": "Cmcm", "property": "the elastic constants, and the bulk, shear and Young's moduli, in a hybrid", "method": {"name": "small strains in a hybrid, starting from the crystal as relaxed in HSEsol", "program": "dft", "run_in": "HSEsol", "as_run": ["The DFT code strained the relaxed crystal in HSEsol. Its stresses are corrected for a coarse k-mesh by runs of r²SCAN. r²SCAN has next to no gap there, so a second coarse mesh checks that correction."], "by_quantity": ["bulk modulus: HSEsol, Hill's mean"], "in_general": "The crystal is strained slightly along each independent direction, in the hybrid that relaxed it and its own magnetic order. Each cell's atoms are relaxed on a coarse k-mesh, and r²SCAN's change of stress on a fine one corrects for that, except in a magnetic or correlated insulator, or where a strain nearly closes r²SCAN's gap. The moduli are Hill's means at 0 K. The DFT code relaxes the crystal and each strained cell's atoms, and gives the stresses. Our own scripts combine them and fit the constants.", "caveats": ["Those differ slightly, which adds to the error of any difference between the runs, and can by itself fail a check."]}, "caution": "Some of these results are doubtful; see the notes after them.", "values": {"bulk_modulus_in_GPa": 38, "shear_modulus_in_GPa": 24, "Young's_modulus_in_GPa": 59}, "structure": {"cell": {"a": 4.388, "b": 26.309, "c": 4.361}, "sites": [["La", "4c", 0, 0.1691, 0.25], ["Te", "4c", 0, 0.2955, 0.25], ["Te", "4c", 0, 0.5721, 0.25], ["Te", "4c", 0, 0.9284, 0.25]], "relaxed_in": "HSEsol", "starting_structure": "a calculated one from the Materials Project"}, "notes_on_the_results": {"notes": ["The DFT code strained the relaxed crystal in HSEsol. Its stresses are corrected for a coarse k-mesh by runs of r²SCAN. r²SCAN has next to no gap there, so a second coarse mesh checks that correction.", "Elastic constants in GPa (atoms relaxed under strains of about 2%, x along a and y in the plane of a and b): C₁₁ = 103, C₁₂ = 9.3, C₁₃ = 59.0, C₂₂ = 41.7, C₂₃ = 8.5, C₃₃ = 102, C₄₄ = 13.2, C₅₅ = 54.6, C₆₆ = 13.3.", "A polycrystal, by Hill's mean: bulk modulus 38.0 GPa, shear modulus 23.6 GPa, Young's modulus 58.6 GPa, Poisson's ratio 0.24. The crystal is so anisotropic that the mean is only a rough guide, since Reuss's and Voigt's bounds put the bulk modulus between 31.4 and 44.5 GPa and the shear modulus between 19.6 and 27.6 GPa.", "A strain moves atoms by up to 0.10 Å, so a constant may depend on the strain's size.", "With 100 k-points on the coarse mesh in place of 60, the bulk and shear moduli are 37.9 and 23.9 GPa, and single strains' stiffnesses move by up to 4%.", "Held at HSEsol's lattice and not its own, and with its atoms relaxed, r²SCAN gives a bulk modulus of 51.7 GPa and a shear modulus of 26.8 GPa."], "on_the_method": {"caveats": ["With 100 k-points on the coarse mesh in place of 60, the bulk and shear moduli are 37.9 and 23.9 GPa, and single strains' stiffnesses move by up to 4%."]}}, "run_times": {"this_calculation": ["r²SCAN relaxation in a fixed cell for the elastic constants, 7 runs (8 atoms, 16×16×16 k-mesh): from 6.2 min (5 steps) to 10 min (7 steps) on 16 vCPUs, summing to 56 min.", "HSEsol relaxation in a fixed cell for the elastic constants, 6 runs (8 atoms, 60 k-points): from 4.0 min (4 steps) to 15 min (5 steps) on 16 vCPUs (AMD EPYC), summing to 41 min.", "r²SCAN single point for the elastic constants, 12 runs (8 atoms): from 9 s (60 k-points) to 14 s (100 k-points) on 4 vCPUs (Intel Xeon), summing to 2.2 min.", "r²SCAN single point for the elastic constants, 6 runs (8 atoms, 16×16×16 k-mesh): 56 s to 2.6 min each on 16 vCPUs, summing to 10 min.", "HSEsol single point for the elastic constants (8 atoms, 100 k-points): 2.5 min on 32 vCPUs (Intel Xeon).", "HSEsol single point for the elastic constants, 5 runs (8 atoms, 100 k-points): 2.3 to 5.7 min each on 16 vCPUs, summing to 21 min.", "Together these used 36 vCPU-hours."]}}